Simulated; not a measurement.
{"formula": "Y2ScAg6", "space_group": "C2/m", "property": "orbital make-up of the electronic states", "method": {"name": "r²SCAN, with Löwdin's projections of the states", "program": "our DFT code", "known_error": "In our tests on 61 crystals, our DFT code and VASP agreed within 0.05 eV on a centre and 1 point on a share nine times in ten, but another choice of orbitals often changes a share by 10 to 60% of itself, and typically moves a centre by 0.1 eV, or by 0.3 for an early metal's d and 0.7 for a metal's p."}, "notes": ["Our DFT code projects the states on free atoms' orbitals, made orthogonal by Löwdin's method, and our own script averages over energy, so counts and shares are approximate.", "A shell's centre is the mean energy of the middle 80% of its filled states, over all its element's atoms, and its marks are the means around their 10% and 90% points. Its count includes its share of the bonds, so a formally empty shell has one too.", "Energies are from the Fermi level, and states are counted down to −12 eV, or −17 for Y 4d and Sc 3d. A shell may have gaps between its marks, so its centre is a mean and needn't be a level. Weight in a distant band can pull a mark far out, and the centre too.", "Densities of states are of both spins, and are converged to about 5%, except beside narrow peaks and in dips. Those at the Fermi level are averaged over about 0.1 eV, so beside a steep edge they take in its tail.", "The rest of the states lies in shells that aren't named, such as most elements' outer s, or in no orbital, as between the atoms. Most metals' empty p shells aren't projected on, so their neighbours' counts and shares take in part of that weight.", "The d shells of Y and Sc are wide enough to take in part of the neighbours' states, so their weight in the filled states and at the Fermi level can be too high."], "values": {"filled_shells": {"Y 4d": {"electrons_per_atom": 2.3, "centre_eV": -2.12, "lower_mark_eV": -5.7, "upper_mark_eV": -0.2}, "Sc 3d": {"electrons_per_atom": 1.8, "centre_eV": -1.86, "lower_mark_eV": -5.5, "upper_mark_eV": -0.2}, "Ag 4d": {"electrons_per_atom": 9.8, "centre_eV": -5.17, "lower_mark_eV": -5.9, "upper_mark_eV": -4.3}}, "states_at_the_fermi_level_per_eV_per_atom": 0.5, "mean_states_per_eV_per_atom_in_ranges_from_the_fermi_level": {"−1.5 to 0 eV": 0.45, "−0.3 to 0 eV": 0.57, "0 to 0.3 eV": 0.42, "0 to 1.5 eV": 0.65}, "shares_at_the_fermi_level_percent": {"Y 4d": 43, "Sc 3d": 17, "Ag 4d": 5, "the rest": 34}, "states_at_the_fermi_level_per_eV_per_atom_of_its_element": {"Y 4d": 0.98, "Sc 3d": 0.78, "Ag 4d": 0.039}}, "structure": {"cell": {"a": 5.202, "b": 15.782, "c": 5.192, "beta": 119.27}, "sites": [["Y", "4g", 0, 0.1632, 0], ["Sc", "2c", 0, 0, 0.5], ["Ag", "4i", 0.3467, 0, 0.1808], ["Ag", "8j", 0.1693, 0.3369, 0.3377]], "relaxed_in": "r²SCAN", "starting_structure": "a calculated one from the Alexandria database"}, "ground_state": {"method": "r²SCAN", "program": "our DFT code", "energy_above_hull_meV_per_atom": 81, "magnetic_order": "none"}, "notes_on_the_results": {"notes": ["Within 1.5 eV of the Fermi level the density of states, per eV and atom and averaged over about 0.1 eV, is highest (1.23) at the upper end of that range. Within 1.5 eV of the Fermi level it is lowest (0.32) at the lower end of that range."]}, "run_times": {"this_property": ["Our DFT code, r²SCAN single point with density of states (9 atoms, 8×8×8 k-mesh, 15×15×15 k-mesh for the density of states): 41 s on 16 vCPUs (AMD EPYC)."]}}